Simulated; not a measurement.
{"material": "amorphous SiO₂/largely crystalline HfO₂ with an oxide layer of 50% Ac and 50% Tl, at 3.6×10¹⁴ cations/cm²", "family": "thinner and thicker dipole layers between amorphous silica and largely crystalline hafnia", "design": {"dopant": "Ac", "codopant": "Tl", "share": 50, "cations": 4}, "added_cations_1e14_per_cm2": {"Ac": 1.81, "Tl": 1.81}, "method": "Learned potentials made this structure. NEP89 quenched the two films, and PET-MAD relaxed them, and then, with every mass set to 25 u, melted the middle of the stack at 5000 K, held it at 3200 K for 4.5 ps, cooled it to 1400 K in 9 ps and then to 100 K, and relaxed it. r²SCAN at 500 eV (PAW, Γ point, dipole correction) then relaxed it for up to 12 steps, towards 0.12 eV/Å. Atoms tagged 0 stayed where the potentials put them, and those tagged 2 moved as one body. The undoped stacks' and crystalline oxides' values were calculated beforehand in the DFT code, with the same PAW files. A threshold shift is the vacuum step of a blank, which is the same stack with a layer of HfO₂, less this stack's. The blank's layer has as many cations as this one. What HSE06 adds to the blank is taken from a blank with eight. No cell was tested for whether bonds still join the silica to the hafnia.", "check_against_measurements": "At this dose the method failed its check. With La, Al and Y, mean shifts from the blank were 0.165 V off, where predicting no shift gives 0.166, though the three came out in the measured order. From the stack with no layer, which wasn't the check's zero, they were 0.05 V off. The measured values were interpolated or scaled from other doses, and the other elements and quantities are unchecked at this one. No measured shift was compared for Ac. No measured shift was compared for Tl.", "limits": "There is no silicon channel, gate metal or fixed charge, and the layer was put at the interface by hand. The potentials have no explicit long-range electrostatics. PET-MAD's energies favour large dipoles more than r²SCAN's do, so it probably exaggerates differences between layers. The slab's free faces can set its gap. The melt's height is fixed by an assumed volume for each oxide, which the added thickness mostly repeats.", "note": "This is one small glass. Its step scatters from glass to glass by 0.6 to 1.2 V, depending on the layer, so only the mean of many is a prediction. A state's shares are as the DFT code divides it among the atoms, and another division would give other shares.", "zero_of_the_shifts": "The blank only adds HfO₂ to HfO₂, which should shift nothing, yet its vacuum step lies 0.21 ± 0.05 V from that of the stack with no layer, for an unknown cause. So the zero of these shifts is unsure by about that much, and those from the blank were mostly more negative than the measured ones.", "threshold_shift_of_all_cells_V": {"mean": -0.551, "standard_error": 0.073, "cells": 127, "mean_from_the_stack_with_no_layer": -0.332}, "r2SCAN": {"vacuum_step_hafnia_less_silica_eV": -1.131, "slab_gap_eV": 3.565, "highest_filled_state_shares": {"Si": 0.0, "O": 0.87, "Hf": 0.04, "Ac": 0.02, "Tl": 0.07}, "lowest_empty_state_shares": {"Si": 0.01, "O": 0.34, "Hf": 0.19, "Ac": 0.0, "Tl": 0.46}, "threshold_shift_V": -0.47, "largest_force_left_eV_per_angstrom": 0.097, "dopants": {"Ac": {"effective_coordination_number": 5.7, "oxygen_bond_angstrom": 2.532, "share_of_its_oxygens_on_Si": 0.58, "share_of_its_oxygens_on_Hf": 0.42}, "Tl": {"effective_coordination_number": 3.69, "oxygen_bond_angstrom": 2.63, "share_of_its_oxygens_on_Si": 0.57, "share_of_its_oxygens_on_Hf": 0.57}}, "Si_O_Si_bridges": 45, "oxygens_on_one_Si": 6, "O_O_bonds": 0}, "structure_from_the_learned_potentials": {"cell_angstrom": [10.5, 10.5, 28.0], "elements": "Si Si O O Si O O Si O Si Si Si O O O O Si Si O O O O Si O O O O O Si O Si O O O O O Si O Si O Si O O O O O O O O O Si O Si Si Si Si O Si O O O O O Si Si O O O O O O Si O O O O O O Hf O O O O O Hf O O Hf O Hf O O Hf O O O Hf Hf O Hf Hf O O Hf O O O O Hf Hf O Hf Hf Hf O O O O Hf O O O O O O O Hf O Hf Hf O O Hf O O O O Hf Hf Hf O Hf O O O Ac Tl Ac O O Tl O", "tags": "10011110111001011101001010100101101010011100011111101000111000010011101011221221211222222111112112122221121222212121111222111111212221212121112211111111", "positions_angstrom": [[8.166, 4.205, 13.781], [10.06, 7.42, 6.328], [2.42, 7.739, 7.466], [3.845, 7.959, 9.684], [0.461, 9.534, 13.796], [0.67, 3.386, 9.549], [6.203, 5.387, 10.36], [6.4, 3.985, 6.874], [5.297, 10.246, 10.486], [1.967, 1.134, 12.167], [8.056, 2.242, 11.469], [7.18, 6.887, 6.021], [9.618, 8.591, 7.379], [5.28, 8.03, 19.032], [2.889, 2.609, 8.39], [0.636, 9.085, 9.632], [0.451, 3.334, 11.148], [7.39, 4.56, 9.653], [6.654, 5.325, 5.931], [0.197, 4.832, 11.686], [2.307, 5.9, 5.67], [6.117, 7.909, 5.291], [4.906, 4.854, 11.25], [0.992, 3.598, 6.864], [4.021, 4.178, 10.064], [8.722, 7.001, 5.462], [9.719, 7.277, 11.183], [6.251, 1.048, 8.438], [8.091, 9.01, 7.744], [5.08, 3.878, 12.483], [3.432, 8.661, 8.316], [1.705, 0.564, 10.682], [1.647, 2.717, 12.064], [0.709, 1.144, 8.312], [7.338, 3.113, 10.349], [4.889, 4.062, 7.444], [9.373, 5.716, 11.428], [2.571, 5.163, 8.145], [4.986, 8.916, 5.916], [1.858, 7.155, 11.047], [1.43, 10.473, 9.202], [1.196, 0.54, 13.494], [0.806, 8.001, 5.424], [0.138, 6.085, 7.088], [6.625, 2.439, 6.293], [5.687, 10.459, 13.151], [7.573, 0.766, 11.025], [8.314, 5.415, 12.651], [9.668, 2.356, 11.448], [8.777, 5.274, 10.003], [3.43, 7.514, 11.162], [2.778, 10.134, 8.309], [0.581, 8.137, 10.974], [1.266, 2.675, 8.199], [3.678, 4.028, 8.51], [6.469, 0.862, 6.813], [4.227, 6.263, 11.741], [4.639, 10.206, 11.976], [7.632, 2.751, 12.98], [7.447, 4.266, 8.073], [7.717, 10.283, 6.757], [4.834, 8.659, 7.522], [3.55, 8.438, 5.229], [6.691, 0.176, 9.764], [1.484, 5.181, 6.919], [7.299, 7.582, 7.507], [3.579, 0.944, 12.327], [7.67, 9.474, 9.245], [0.679, 8.984, 12.307], [5.354, 0.035, 5.888], [3.762, 8.828, 12.085], [2.321, 7.546, 5.851], [2.615, 9.554, 17.216], [0.136, 1.122, 18.989], [3.871, 4.528, 22.72], [6.316, 8.022, 22.768], [8.065, 1.051, 19.093], [6.636, 6.27, 20.955], [7.753, 1.022, 21.235], [2.724, 6.358, 17.039], [3.915, 6.267, 20.759], [0.127, 10.495, 16.727], [5.511, 9.601, 17.106], [9.17, 9.77, 20.758], [7.753, 4.521, 21.241], [9.124, 8.023, 22.716], [3.87, 1.023, 22.71], [2.504, 8.019, 21.237], [6.311, 1.018, 22.76], [1.5, 4.54, 17.466], [8.001, 9.73, 17.246], [0.158, 4.532, 18.946], [9.566, 9.994, 18.557], [2.745, 7.983, 19.132], [9.117, 1.024, 22.712], [8.218, 2.696, 17.123], [1.356, 7.94, 16.869], [10.418, 6.27, 22.344], [0.256, 6.1, 16.931], [2.504, 4.522, 21.242], [5.169, 9.768, 22.339], [6.635, 2.772, 20.953], [1.39, 9.771, 20.957], [7.059, 4.564, 17.045], [0.423, 2.817, 16.944], [6.315, 4.517, 22.771], [5.619, 6.053, 17.465], [9.163, 2.776, 20.759], [5.166, 6.269, 22.347], [2.501, 1.022, 21.24], [3.914, 2.778, 20.761], [9.424, 6.299, 18.558], [7.756, 8.02, 21.241], [4.108, 2.684, 18.663], [1.385, 6.27, 20.95], [2.796, 1.04, 18.939], [5.653, 3.186, 17.504], [8.045, 7.917, 19.156], [9.538, 2.756, 18.671], [9.122, 4.528, 22.717], [3.917, 9.768, 20.755], [1.384, 2.771, 20.95], [5.25, 0.96, 18.799], [6.769, 1.258, 15.484], [2.89, 3.022, 17.128], [8.048, 4.598, 18.947], [1.852, 1.087, 17.026], [0.011, 8.166, 18.382], [10.416, 9.77, 22.346], [3.986, 6.434, 18.659], [1.066, 8.018, 22.767], [1.06, 1.022, 22.769], [5.166, 2.771, 22.346], [3.005, 4.588, 19.074], [1.064, 4.518, 22.767], [8.078, 6.443, 17.024], [3.873, 8.021, 22.709], [4.076, 9.704, 18.638], [10.415, 2.771, 22.344], [6.762, 7.973, 17.652], [9.415, 9.875, 14.039], [6.754, 0.909, 17.436], [6.64, 9.769, 20.947], [9.163, 6.272, 20.759], [1.11, 8.56, 14.933], [5.004, 2.215, 14.242], [7.535, 8.586, 13.148], [9.258, 1.557, 15.116], [7.056, 4.425, 14.965], [3.19, 1.034, 15.541], [4.052, 9.144, 15.012], [9.562, 3.777, 14.379]]}, "structure_after_r2SCAN": {"cell_angstrom": [10.5, 10.5, 28.0], "elements": "Si Si O O Si O O Si O Si Si Si O O O O Si Si O O O O Si O O O O O Si O Si O O O O O Si O Si O Si O O O O O O O O O Si O Si Si Si Si O Si O O O O O Si Si O O O O O O Si O O O O O O Hf O O O O O Hf O O Hf O Hf O O Hf O O O Hf Hf O Hf Hf O O Hf O O O O Hf Hf O Hf Hf Hf O O O O Hf O O O O O O O Hf O Hf Hf O O Hf O O O O Hf Hf Hf O Hf O O O Ac Tl Ac O O Tl O", "tags": "10011110111001011101001010100101101010011100011111101000111000010011101011221221211222222111112112122221121222212121111222111111212221212121112211111111", "positions_angstrom": [[8.364, 4.538, 13.646], [10.06, 7.42, 6.328], [2.42, 7.739, 7.466], [3.845, 8.056, 9.72], [0.806, 9.871, 13.859], [0.646, 3.444, 9.484], [6.208, 5.534, 10.182], [6.4, 3.985, 6.874], [5.479, 10.281, 10.542], [2.238, 1.4, 12.063], [8.258, 2.427, 11.475], [7.18, 6.887, 6.021], [9.618, 8.591, 7.379], [6.039, 8.623, 18.948], [2.889, 2.609, 8.39], [0.705, 9.202, 9.717], [0.544, 3.473, 11.09], [7.489, 4.786, 9.582], [6.654, 5.325, 5.931], [0.182, 4.988, 11.481], [2.307, 5.9, 5.67], [6.117, 7.909, 5.291], [4.988, 4.998, 11.155], [0.992, 3.598, 6.864], [4.049, 4.242, 10.05], [8.722, 7.001, 5.462], [9.818, 7.506, 11.248], [6.251, 1.048, 8.438], [8.091, 9.01, 7.744], [5.317, 4.056, 12.371], [3.432, 8.661, 8.316], [1.873, 0.725, 10.646], [1.852, 2.972, 11.914], [0.709, 1.144, 8.312], [7.694, 3.423, 10.393], [4.889, 4.062, 7.444], [9.409, 5.954, 11.26], [2.571, 5.163, 8.145], [4.986, 8.916, 5.916], [1.95, 7.338, 11.234], [1.495, 10.548, 9.23], [1.497, 0.845, 13.412], [0.806, 8.001, 5.424], [0.138, 6.085, 7.088], [6.625, 2.439, 6.293], [5.877, 10.621, 13.192], [7.692, 1.001, 10.944], [8.316, 5.653, 12.434], [9.88, 2.394, 11.517], [8.786, 5.713, 9.791], [3.529, 7.678, 11.241], [2.778, 10.134, 8.309], [0.692, 8.331, 11.099], [1.266, 2.675, 8.199], [3.678, 4.028, 8.51], [6.469, 0.862, 6.813], [4.32, 6.383, 11.72], [4.823, 10.367, 12.019], [7.871, 3.007, 12.967], [7.447, 4.266, 8.073], [7.717, 10.283, 6.757], [4.834, 8.659, 7.522], [3.55, 8.438, 5.229], [6.809, 0.257, 9.768], [1.484, 5.181, 6.919], [7.299, 7.582, 7.507], [3.838, 1.182, 12.202], [7.762, 9.536, 9.248], [0.761, 9.229, 12.392], [5.354, 0.035, 5.888], [3.918, 8.995, 12.146], [2.321, 7.546, 5.851], [3.253, 10.16, 17.203], [0.904, 1.724, 18.883], [4.682, 5.132, 22.629], [7.128, 8.627, 22.676], [8.842, 1.68, 19.009], [7.447, 6.875, 20.864], [8.564, 1.627, 21.144], [3.476, 6.913, 16.972], [4.726, 6.872, 20.668], [0.743, 11.11, 16.647], [6.181, 10.146, 16.978], [9.981, 10.374, 20.667], [8.565, 5.126, 21.15], [9.935, 8.627, 22.625], [4.681, 1.628, 22.619], [3.316, 8.624, 21.146], [7.122, 1.622, 22.669], [2.256, 5.111, 17.397], [8.684, 10.334, 17.217], [0.934, 5.115, 18.885], [10.296, 10.59, 18.46], [3.514, 8.55, 19.038], [9.929, 1.629, 22.621], [8.928, 3.283, 17.009], [2.093, 8.474, 16.848], [11.229, 6.874, 22.253], [0.994, 6.658, 16.874], [3.316, 5.126, 21.15], [5.981, 10.372, 22.248], [7.446, 3.377, 20.862], [2.201, 10.375, 20.866], [7.76, 5.133, 16.923], [1.13, 3.442, 16.856], [7.126, 5.122, 22.68], [6.365, 6.64, 17.38], [9.975, 3.38, 20.668], [5.978, 6.873, 22.256], [3.312, 1.627, 21.149], [4.726, 3.383, 20.67], [10.157, 6.872, 18.459], [8.567, 8.624, 21.15], [4.831, 3.264, 18.588], [2.197, 6.874, 20.859], [3.544, 1.628, 18.888], [6.422, 3.799, 17.56], [8.804, 8.492, 19.059], [10.278, 3.359, 18.555], [9.933, 5.132, 22.626], [4.729, 10.372, 20.664], [2.196, 3.375, 20.859], [5.974, 1.528, 18.694], [7.373, 1.796, 15.442], [3.645, 3.564, 17.018], [8.824, 5.187, 18.844], [2.473, 1.665, 16.994], [0.747, 8.754, 18.311], [11.228, 10.374, 22.255], [4.762, 7.009, 18.572], [1.878, 8.622, 22.676], [1.872, 1.627, 22.678], [5.978, 3.375, 22.255], [3.769, 5.163, 18.988], [1.876, 5.123, 22.676], [8.806, 7.014, 16.908], [4.685, 8.626, 22.618], [4.803, 10.289, 18.532], [11.227, 3.375, 22.253], [7.499, 8.564, 17.566], [9.794, 10.22, 14.249], [7.48, 1.525, 17.371], [7.452, 10.373, 20.856], [9.975, 6.877, 20.668], [1.645, 8.999, 14.936], [5.412, 2.549, 14.239], [7.974, 8.898, 13.381], [9.904, 2.075, 15.003], [7.368, 4.861, 14.89], [3.544, 1.508, 15.36], [4.624, 9.38, 15.018], [9.838, 4.288, 14.151]]}, "run_times": ["melt and quench of 2 cells with the learned potential PET-MAD, 64 runs (152 atoms): 2,760 to 8,044 s each on 4 vCPUs (AMD EPYC).", "r²SCAN relaxation, 127 runs (152 atoms): 263 to 1,882 s each on 16 vCPUs (AMD EPYC, Intel Xeon).", "HSE06 single point, 4 runs (152 atoms): 665 to 1,235 s each on 16 vCPUs (AMD EPYC, Intel Xeon)."]}